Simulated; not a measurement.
{"formula": "KCrP2O7", "space_group": "P2_1/c", "property": "refractive index and optical absorption", "method": {"name": "r²SCAN+U by independent particles, moved to HSE06's gap, without excitons, local fields, phonons or spin–orbit coupling", "program": "dft", "known_error": "We have no test on magnets, and in our tests on 54 other crystals with direct gaps over 1.2 eV, it missed the refractive index measured below the gap by 3% on average."}, "notes": ["In a magnet one shift for all transitions is crude, and those within an ion's own shell, which colour many such crystals, are missing.", "The onsets share the error of HSE06's gap. In our tests on 44 magnetic insulators of 3d metals, HSE06 missed the measured gap, mostly an edge of absorption, by 0.7 eV on average, and was usually too wide.", "The remaining notes are on the crystal's structure and ground state.", "In our tests on oxides, the gap in r²SCAN with a U missed measured ones by 0.5 eV on average, and was about as often too wide as too narrow.", "r²SCAN+U can choose the wrong magnetic order, or give one to a crystal that really has none."], "structure": {"cell": {"a": 7.34, "b": 9.929, "c": 8.191, "beta": 106.89}, "sites": [["K", "4e", 0.1761, 0.1774, 0.0546], ["Cr", "4e", 0.2351, 0.6002, 0.2621], ["P", "4e", 0.1322, 0.5973, 0.8321], ["P", "4e", 0.4413, 0.637, 0.6934], ["O", "4e", 0.0027, 0.5047, 0.2792], ["O", "4e", 0.0812, 0.7364, 0.7525], ["O", "4e", 0.1394, 0.5934, 0.0158], ["O", "4e", 0.3181, 0.6054, 0.515], ["O", "4e", 0.3404, 0.5595, 0.8182], ["O", "4e", 0.3585, 0.0803, 0.7641], ["O", "4e", 0.4523, 0.7144, 0.2444]], "relaxed_in": "r²SCAN+U (U = 1 eV on Cr)", "starting_structure": "a calculated one from the Materials Project"}, "values": {"refractive_index_at_long_wavelengths": 1.64, "electronic_permittivity": 2.7, "refractive_index_at_589_nm": 1.66, "refractive_index_at_589_nm_by_polarisation": {"at 36° from a": 1.65, "at 53° from c": 1.66, "along b": 1.67}, "birefringence_at_long_wavelengths": 0.022, "birefringence_at_589_nm": 0.025, "abbe_number": 55, "onset_of_direct_absorption_at_1_per_μm_eV": 5.3, "onset_above_band_gap_eV": 0.0, "onset_of_direct_absorption_at_10_per_μm_eV": 5.78, "direct_absorption_at_589_nm_per_μm": 0, "efficiency_of_an_ideal_solar_cell_0.5_μm_thick_by_direct_absorption_percent": 0.0}, "ground_state": {"method": "r²SCAN+U", "program": "dft", "energy_above_hull_meV_per_atom": 0, "magnetic_order": "antiferromagnetic"}, "notes_on_the_results": {"notes": ["Every transition is moved up by 1.60 eV, which makes the least direct gap 5.30 eV, as in HSE06. That is also its band gap.", "The transition across r²SCAN+U's least direct gap is weak: its Kane energy 2|p|²/m is 0.02 eV, as a mean over polarisations. That is summed over the 2 transitions within about 0.03 eV of the lowest. The first transition at that point whose mean Kane energy is 1 eV or more lies 1.86 eV higher.", "Some polarisation reaches 1 per μm at 5.30 eV, and at 5.41 eV all of them do, a spread of 0.11 eV. The first polarisation lies nearly perpendicular to the bc plane and the last along c, 84° apart.", "Up to 12 eV, the mean ε₂, smoothed by 0.1 eV, has peaks of 0.37 at 5.7 eV and 1.9 at 7.3 eV."]}, "run_times": {"this_property": ["HSE06 single point with band energies (88 atoms, 4 k-points, bands at 1 k-point, spin-polarised): 70 s on 32 vCPUs (AMD EPYC).", "r²SCAN+U single point with independent-particle optics (88 atoms, 36 k-points, 589 bands, k·p interpolation between the k-points, spin-polarised): 5.8 min on 16 vCPUs (AMD EPYC).", "r²SCAN+U single point with independent-particle optics (88 atoms, 36 k-points, 1 k-point for the optics, 186 empty bands, spin-polarised): 4.0 min on 16 vCPUs (AMD EPYC).", "Together these used 3.2 vCPU-hours."]}}